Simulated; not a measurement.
{"series": "The ions of M(allyl)(CO)2, in the gas", "what_changes": "the central atom, M", "about": "These values are gathered from the members' own records, and the series may have further members that aren't given here. A pair of members is compared in the methods that have both. The methods disagree on it if two put it in opposite orders, each by more than any stated margin, and it's otherwise too close to tell if one is within that margin. Signs are counted likewise. A percentage is null where the mean size is within the margin. Agreement between methods doesn't show that they're right.", "quantities": [{"quantity": "the vertical ionisation energy, in eV", "methods_and_checks": ["Single points in PySCF, in a triple-zeta basis with diffuse functions (quadruple zeta for CCSD(T)), on ωB97X-D3(BJ) structures, with a shared spin–orbit shift and, unless the value is vertical, zero-point energy. A member may never have been made. The check that follows covers only the members that are marked as within it. On 24 measured vertical ionisation energies of transition metals' compounds (d⁰ and d¹⁰ halides and oxides, metallocenes and two carbonyls), ωB97M-V is off by a mean of 0.22 eV (2.3%), which passes the limit of 5% that was set beforehand, as do its trends."], "members": [{"member": "Mo(allyl)(CO)2", "note": "The quartet of Mo(allyl)(CO)2 lies too close to its doublet to be sure of its spin.", "ωB97M-V": 7.18, "PBE0-D3(BJ)": 7.27, "r²SCAN-D4": 7.31, "B2GP-PLYP-D3(BJ)": 7.4, "CCSD(T)": 7.33}, {"member": "Ru(allyl)(CO)2", "ωB97M-V": 8.35, "PBE0-D3(BJ)": 8.44, "r²SCAN-D4": 8.56, "B2GP-PLYP-D3(BJ)": 8.61, "CCSD(T)": 8.45}, {"member": "Co(allyl)(CO)2", "note": "ωB97M-V is 0.52 eV from CCSD(T) for this value, so the main value is unsure. CCSD(T) is unsure, since its triples move it by 0.66 eV for this value. Its own record has more doubts.", "ωB97M-V": 6.86, "PBE0-D3(BJ)": 6.95, "r²SCAN-D4": 7.27, "B2GP-PLYP-D3(BJ)": 7.96, "CCSD(T)": 7.38}, {"member": "Rh(allyl)(CO)2", "ωB97M-V": 7.98, "PBE0-D3(BJ)": 8.03, "r²SCAN-D4": 8.16, "B2GP-PLYP-D3(BJ)": 8.31, "CCSD(T)": 8.16}, {"member": "Ir(allyl)(CO)2", "ωB97M-V": 8.02, "PBE0-D3(BJ)": 8.13, "r²SCAN-D4": 8.22, "B2GP-PLYP-D3(BJ)": 8.37, "CCSD(T)": 8.27}], "agreement": {"margin": 0.05, "all methods": {"on_each_member's_sign": {"agree": 5, "disagree": 0}, "on_each_pair's_order": {"agree": 8, "disagree": 1, "too_close_to_tell": 1}}, "PBE0-D3(BJ) against ωB97M-V": {"on_each_member's_sign": {"agree": 5, "disagree": 0}, "on_each_pair's_order": {"agree": 9, "disagree": 0, "too_close_to_tell": 1}, "mean_difference": 0.086, "mean_absolute_difference_as_percent_of_the_mean_size": 1.1, "mean_absolute_difference_in_changes_between_members_as_percent_of_their_mean_size": 3.1}, "r²SCAN-D4 against ωB97M-V": {"on_each_member's_sign": {"agree": 5, "disagree": 0}, "on_each_pair's_order": {"agree": 8, "disagree": 0, "too_close_to_tell": 2}, "mean_difference": 0.226, "mean_absolute_difference_as_percent_of_the_mean_size": 2.9, "mean_absolute_difference_in_changes_between_members_as_percent_of_their_mean_size": 15.4}, "B2GP-PLYP-D3(BJ) against ωB97M-V": {"on_each_member's_sign": {"agree": 5, "disagree": 0}, "on_each_pair's_order": {"agree": 8, "disagree": 1, "too_close_to_tell": 1}, "mean_difference": 0.452, "mean_absolute_difference_as_percent_of_the_mean_size": 5.9, "mean_absolute_difference_in_changes_between_members_as_percent_of_their_mean_size": 48.4}, "CCSD(T) against ωB97M-V": {"on_each_member's_sign": {"agree": 5, "disagree": 0}, "on_each_pair's_order": {"agree": 8, "disagree": 0, "too_close_to_tell": 2}, "mean_difference": 0.24, "mean_absolute_difference_as_percent_of_the_mean_size": 3.1, "mean_absolute_difference_in_changes_between_members_as_percent_of_their_mean_size": 24.6}}}, {"quantity": "the adiabatic ionisation energy, in eV", "methods_and_checks": ["Single points in PySCF, in a triple-zeta basis with diffuse functions (quadruple zeta for CCSD(T)), on ωB97X-D3(BJ) structures, with a shared spin–orbit shift and, unless the value is vertical, zero-point energy. A member may never have been made. Each ion has the lowest form that any start reached. Other isomers weren't searched for, and may lie lower. The check that follows covers only the members that are marked as within it. On 23 measured adiabatic ionisation energies of transition metals' compounds (small oxides, carbonyls, Cp compounds and three monofluorides), ωB97M-V is off by a mean of 0.22 eV (2.9%), which passes the limit of 5% that was set beforehand, as do its trends."], "members": [{"member": "Mo(allyl)(CO)2", "note": "The quartet of Mo(allyl)(CO)2 lies too close to its doublet to be sure of its spin.", "ωB97M-V": 6.6, "PBE0-D3(BJ)": 6.71, "r²SCAN-D4": 6.82, "B2GP-PLYP-D3(BJ)": 6.71, "CCSD(T)": 6.68}, {"member": "Ru(allyl)(CO)2", "ωB97M-V": 7.23, "PBE0-D3(BJ)": 7.31, "r²SCAN-D4": 7.33, "B2GP-PLYP-D3(BJ)": 7.26, "CCSD(T)": 7.2}, {"member": "Co(allyl)(CO)2", "note": "ωB97M-V is 0.67 eV from CCSD(T) for this value, so the main value is unsure. CCSD(T) is unsure, since its triples move it by 0.82 eV for this value. Its own record has more doubts.", "ωB97M-V": 6.57, "PBE0-D3(BJ)": 6.78, "r²SCAN-D4": 7.21, "B2GP-PLYP-D3(BJ)": 8.01, "CCSD(T)": 7.24}, {"member": "Rh(allyl)(CO)2", "ωB97M-V": 7.7, "PBE0-D3(BJ)": 7.88, "r²SCAN-D4": 8.06, "B2GP-PLYP-D3(BJ)": 8.16, "CCSD(T)": 7.97}, {"member": "Ir(allyl)(CO)2", "ωB97M-V": 7.83, "PBE0-D3(BJ)": 8.04, "r²SCAN-D4": 8.17, "B2GP-PLYP-D3(BJ)": 8.26, "CCSD(T)": 8.13}], "agreement": {"margin": 0.05, "all methods": {"on_each_member's_sign": {"agree": 5, "disagree": 0}, "on_each_pair's_order": {"agree": 8, "disagree": 1, "too_close_to_tell": 1}}, "PBE0-D3(BJ) against ωB97M-V": {"on_each_member's_sign": {"agree": 5, "disagree": 0}, "on_each_pair's_order": {"agree": 9, "disagree": 0, "too_close_to_tell": 1}, "mean_difference": 0.158, "mean_absolute_difference_as_percent_of_the_mean_size": 2.2, "mean_absolute_difference_in_changes_between_members_as_percent_of_their_mean_size": 9.9}, "r²SCAN-D4 against ωB97M-V": {"on_each_member's_sign": {"agree": 5, "disagree": 0}, "on_each_pair's_order": {"agree": 9, "disagree": 0, "too_close_to_tell": 1}, "mean_difference": 0.332, "mean_absolute_difference_as_percent_of_the_mean_size": 4.6, "mean_absolute_difference_in_changes_between_members_as_percent_of_their_mean_size": 33.7}, "B2GP-PLYP-D3(BJ) against ωB97M-V": {"on_each_member's_sign": {"agree": 5, "disagree": 0}, "on_each_pair's_order": {"agree": 8, "disagree": 1, "too_close_to_tell": 1}, "mean_difference": 0.494, "mean_absolute_difference_as_percent_of_the_mean_size": 6.9, "mean_absolute_difference_in_changes_between_members_as_percent_of_their_mean_size": 87.6}, "CCSD(T) against ωB97M-V": {"on_each_member's_sign": {"agree": 5, "disagree": 0}, "on_each_pair's_order": {"agree": 8, "disagree": 0, "too_close_to_tell": 2}, "mean_difference": 0.258, "mean_absolute_difference_as_percent_of_the_mean_size": 3.8, "mean_absolute_difference_in_changes_between_members_as_percent_of_their_mean_size": 44.8}}}, {"quantity": "the adiabatic electron affinity, in eV", "methods_and_checks": ["Single points in PySCF, in a triple-zeta basis with diffuse functions (quadruple zeta for CCSD(T)), on ωB97X-D3(BJ) structures, with a shared spin–orbit shift and, unless the value is vertical, zero-point energy. A member may never have been made. Each ion has the lowest form that any start reached. Other isomers weren't searched for, and may lie lower. The check that follows covers only the members that are marked as within it. On 36 measured adiabatic electron affinities of transition metals' compounds (mostly oxides and carbonyls, with only two halides), ωB97M-V is off by a mean of 0.20 eV (9.8%), which passes the limit of 12% that was set beforehand, as do its trends."], "members": [{"member": "Mo(allyl)(CO)2", "note": "The quartet of Mo(allyl)(CO)2 lies too close to its doublet to be sure of its spin.", "ωB97M-V": 1.66, "PBE0-D3(BJ)": 1.79, "r²SCAN-D4": 1.86, "B2GP-PLYP-D3(BJ)": 2.05, "CCSD(T)": 1.96}, {"member": "Ru(allyl)(CO)2", "note": "ωB97M-V is 0.41 eV from CCSD(T) for this value, so the main value is unsure.", "ωB97M-V": 1.54, "PBE0-D3(BJ)": 1.67, "r²SCAN-D4": 1.82, "B2GP-PLYP-D3(BJ)": 2.19, "CCSD(T)": 1.95}, {"member": "Co(allyl)(CO)2", "note": "The double hybrid lies 1.39 eV outside the other functionals' range for this value. Either side may be wrong, as where one determinant describes a species badly. In B2GP-PLYP-D3(BJ) the vertical affinity is above the adiabatic one, by up to 0.56 eV in electronic energy, which a method's own lowest structures and states couldn't give. These are single points on ωB97X-D3(BJ)'s, so at least one of the two values is poor there. Its own record has more doubts.", "ωB97M-V": 0.8, "PBE0-D3(BJ)": 0.91, "r²SCAN-D4": 1.06, "B2GP-PLYP-D3(BJ)": -0.6, "CCSD(T)": 0.7}, {"member": "Rh(allyl)(CO)2", "ωB97M-V": 0.28, "PBE0-D3(BJ)": 0.45, "r²SCAN-D4": 0.6, "B2GP-PLYP-D3(BJ)": 0.44, "CCSD(T)": 0.39}, {"member": "Ir(allyl)(CO)2", "ωB97M-V": 0.55, "PBE0-D3(BJ)": 0.7, "r²SCAN-D4": 0.8, "B2GP-PLYP-D3(BJ)": 0.61, "CCSD(T)": 0.62}], "agreement": {"margin": 0.05, "all methods": {"on_each_member's_sign": {"agree": 4, "disagree": 1}, "on_each_pair's_order": {"agree": 7, "disagree": 3}}, "PBE0-D3(BJ) against ωB97M-V": {"on_each_member's_sign": {"agree": 5, "disagree": 0}, "on_each_pair's_order": {"agree": 10, "disagree": 0}, "mean_difference": 0.138, "mean_absolute_difference_as_percent_of_the_mean_size": 14.3, "mean_absolute_difference_in_changes_between_members_as_percent_of_their_mean_size": 3.7}, "r²SCAN-D4 against ωB97M-V": {"on_each_member's_sign": {"agree": 5, "disagree": 0}, "on_each_pair's_order": {"agree": 9, "disagree": 0, "too_close_to_tell": 1}, "mean_difference": 0.262, "mean_absolute_difference_as_percent_of_the_mean_size": 27.1, "mean_absolute_difference_in_changes_between_members_as_percent_of_their_mean_size": 7.2}, "B2GP-PLYP-D3(BJ) against ωB97M-V": {"on_each_member's_sign": {"agree": 4, "disagree": 1}, "on_each_pair's_order": {"agree": 7, "disagree": 3}, "mean_difference": -0.028, "mean_absolute_difference_as_percent_of_the_mean_size": 55.1, "mean_absolute_difference_in_changes_between_members_as_percent_of_their_mean_size": 118.1}, "CCSD(T) against ωB97M-V": {"on_each_member's_sign": {"agree": 5, "disagree": 0}, "on_each_pair's_order": {"agree": 9, "disagree": 0, "too_close_to_tell": 1}, "mean_difference": 0.158, "mean_absolute_difference_as_percent_of_the_mean_size": 20.5, "mean_absolute_difference_in_changes_between_members_as_percent_of_their_mean_size": 33.3}}}, {"quantity": "the peak of the total cross section for ionisation by electrons, in Å²", "methods_and_checks": ["The binary-encounter-Bethe (BEB) model, on PySCF's Hartree–Fock orbitals with its threshold moved to DFT's ionisation energy, or on G₀W₀'s levels from ωB97X-D3(BJ). Both have core potentials beyond Ne. On 1 measured peak cross section of a transition metal's compound, BEB on Hartree–Fock's levels is off by 0.30 Å² (2.0%), but that is too few to judge."], "members": [{"member": "Mo(allyl)(CO)2", "note": "The quartet of Mo(allyl)(CO)2 lies too close to its doublet to be sure of its spin.", "BEB on Hartree–Fock's levels": 18.2, "BEB on G₀W₀'s levels": 21.5}, {"member": "Ru(allyl)(CO)2", "BEB on Hartree–Fock's levels": 17.8, "BEB on G₀W₀'s levels": 20.7}, {"member": "Co(allyl)(CO)2", "BEB on Hartree–Fock's levels": 15.6, "BEB on G₀W₀'s levels": 18.5}, {"member": "Rh(allyl)(CO)2", "BEB on Hartree–Fock's levels": 17.8, "BEB on G₀W₀'s levels": 20.9}, {"member": "Ir(allyl)(CO)2", "BEB on Hartree–Fock's levels": 18.2, "BEB on G₀W₀'s levels": 21.3}], "agreement": {"BEB on G₀W₀'s levels against BEB on Hartree–Fock's levels": {"on_each_member's_sign": {"agree": 5, "disagree": 0}, "on_each_pair's_order": {"agree": 8, "disagree": 0, "too_close_to_tell": 2}, "mean_difference": 3.06, "mean_absolute_difference_as_percent_of_the_mean_size": 17.5, "mean_absolute_difference_in_changes_between_members_as_percent_of_their_mean_size": 17.9}}}, {"quantity": "the mean static electronic polarisability, in Å³", "methods_and_checks": ["ωB97M-V without its VV10 term, in PySCF, with all electrons in x2c-TZVPPall and diffuse functions. The polarisability is the electronic part alone, from the dipole in small static fields. The check that follows covers only the members that are marked as within it. On 16 measured polarisabilities (of hydrides, halides, three metallocenes and OsO4), ωB97M-V is off by a mean of 0.31 Å³ (3.6%), which passes the limit of 6% that was set beforehand, as do its trends."], "members": [{"member": "Mo(allyl)(CO)2", "note": "The quartet of Mo(allyl)(CO)2 lies too close to its doublet to be sure of its spin.", "ωB97M-V": 16.8}, {"member": "Ru(allyl)(CO)2", "ωB97M-V": 15.3}, {"member": "Co(allyl)(CO)2", "ωB97M-V": 14.1}, {"member": "Rh(allyl)(CO)2", "ωB97M-V": 15.0}, {"member": "Ir(allyl)(CO)2", "ωB97M-V": 15.4}]}]}